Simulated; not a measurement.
{"formula": "VO2F", "space_group": "P2_12_12_1", "property": "relaxed structure and formation energy", "method": {"name": "r²SCAN", "program": "dft", "known_error": "On oxides and halides in our tests, it missed measured formation enthalpies by 0.07 eV per atom and volumes by 1% on average. Its competing phases and elements may have used any of our builds. Put on one zero, their energies agreed within 0.13 meV per atom in nine of ten, but about one magnetic run in fifty ended in another state."}, "notes": ["A learned potential took the relaxation's first steps, and DFT finished it. No distortion of lower symmetry was looked for, except any that an order of spins or orbitals brings, so the crystal may be unstable against one.", "The hull is built from a list of measured and predicted phases of these elements, in the same method. Most of those were relaxed by a learned potential and then loosely by DFT, which in a few left the potential's cell as it was.", "In our tests the cohesive energies of 22 transition metals missed by 0.4 eV per atom on average, and a compound carries its elements' errors in proportion.", "A label such as O1 counts that element's sites, in the structure's order.", "The formation energy is relative to bcc V, O₂ molecules and F₂ molecules.", "In our tests on thirteen oxides of pentavalent V, the gap in r²SCAN was from 13% narrower than the measured one to 30% wider, and more often wider."], "structure": {"cell": {"a": 4.906, "b": 5.057, "c": 8.675}, "sites": [["V", "4a", 0.12, 0.1324, 0.127], ["O", "4a", 0.0948, 0.6506, 0.5168], ["O", "4a", 0.0706, 0.3815, 0.2516], ["F", "4a", 0.1165, 0.1058, 0.6196]], "relaxed_in": "r²SCAN", "before_relaxation": {"source": "a calculated one from the Materials Project", "space_group": "P2_12_12_1", "cell": {"a": 5.063, "b": 5.113, "c": 8.425}, "sites": [["V", "4a", 0.1305, 0.1222, 0.131], ["O", "4a", 0.0432, 0.6602, 0.5348], ["O", "4a", 0.0798, 0.3969, 0.255], ["F", "4a", 0.1205, 0.1254, 0.615]]}}, "values": {"formation_energy_eV_per_atom": -2.595, "energy_above_hull_meV_per_atom": 48, "cohesive_energy_eV_per_atom": 5.4, "band_gap_eV": 2.41, "gap_is_direct": true, "least_direct_gap_eV": 2.41, "density_g_per_cm3": 3.15, "volume_Å3_per_atom": 13.45, "magnetic_order": "none", "dimensions_of_bonding": 3, "is_polar": false, "nearest_neighbours_Å": {"V–O": 1.64, "V–F": 1.77}, "neighbours": {"V": "4 O (2 at 1.64 to 1.68 and 2 at 1.90 to 2.02 Å) and 1 F at 1.77 Å", "O1": "2 V at 1.64 and 2.02 Å (147° apart)", "O2": "2 V at 1.68 and 1.90 Å (159° apart)", "F": "1 V at 1.77 Å"}, "shortest_distances_of_other_pairs_Å": {"V–V": 3.51}, "lowest_mixture_of_other_formulas": [{"formula": "V2O3F4", "space_group": "C2/c", "share_of_atoms": 0.562, "formation_energy_eV_per_atom": -2.771, "structure_is_from": "our own calculations"}, {"formula": "V2O5", "space_group": "P4/n", "share_of_atoms": 0.438, "formation_energy_eV_per_atom": -2.478, "structure_is_from": "our own calculations"}], "energy_above_that_mixture_meV_per_atom": 48}, "notes_on_the_results": {"notes": ["Through its 4 O and 1 F, V shares corners with 4 V (V–O–V 147 to 159°).", "Without a learned potential's first steps, DFT ends in a similar structure, which isn't clearly lower.", "Another structure of this formula, one from the Materials Project in space group Cc, lies 44 meV per atom below the crystal. That structure has a formation energy of −2.639 eV per atom and 12.1 Å³ per atom, and is listed with 8 atoms in its primitive cell. On its own mesh of k-points, that structure's gap is 1.8 eV in r²SCAN.", "The V₂O₅ in the mixture lies 12 meV per atom below a measured form, which is in space group Pmmn (COD 2020756).", "No moments survive from a start with parallel spins.", "The band gap is direct, at a point near k = (0.33, 0, 0.22). The valence bands are as high at the zone-boundary point k = (0.5, 0, 0.5), to within 0.01 eV. The conduction bands are as low at a point near k = (0.32, 0, 0), to within 0.01 eV. Here k is in the reciprocal axes of the conventional cell."]}, "run_times": {"relaxation_and_ground_state": ["The learned potential PET-OMat, first guess at the structure, which DFT may not use (16 atoms): 13 s on 4 vCPUs (AMD EPYC).", "r²SCAN single point, 3 runs (16 atoms): from 15 s (48 k-points, spin-polarised) to 21 s (180 k-points) on 4 vCPUs (AMD EPYC), summing to 51 s.", "r²SCAN relaxation, 3 runs (16 atoms): from 16 s (36 k-points, 7 steps) to 30 s (48 k-points, 14 steps) on 4 vCPUs (AMD EPYC), summing to 64 s.", "r²SCAN relaxation (16 atoms, 180 k-points, 2 steps): 9 s on 16 vCPUs (AMD EPYC).", "r²SCAN single point with band energies (16 atoms, 48 k-points, bands at 82 k-points): 26 s on 16 vCPUs (Intel Xeon).", "r²SCAN single point with band energies (16 atoms, 48 k-points, bands at 31 k-points): 9 s on 4 vCPUs (AMD EPYC).", "Together these used 18 vCPU-minutes."]}}